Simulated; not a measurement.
{"formula": "Sc2Zn", "space_group": "Pnma", "property": "optical response and colour of a metal", "method": {"name": "r²SCAN", "program": "dft", "known_error": "In our tests on 21 metals, its reflectance near 633 nm missed the measured one by 4 percentage points in the median, but by 19 to 28 in copper, TiN and AuAl₂, and in an earlier test by 38 in VN."}, "notes": ["The spectrum is that of independent particles, without local fields or spin–orbit coupling. The free electrons' damping isn't calculated, but taken as 0.1 eV. The transitions between bands are smeared by 0.1 eV, and their lifetimes, which would smooth peaks and dips, are left out.", "A reflectance is a flat surface's at normal incidence, and the colour is that of its mirror reflection in daylight. They and ε are means over polarisations. The film is free-standing and has that mean ε, and the sunlight is AM1.5G. The sphere is far smaller than the wavelength, and a value for a range is a mean over photon energy.", "The lowest plasmon is taken as the first energy at which ε₁ rises through zero with an ε₂ under 2, or under 5 if that zero is sharp. The strongest peak of energy loss can lie far higher. Over 8 eV ε₁ often grazes zero, so the plasmon can be many eV wide, and another zero could have counted. Its energy hasn't been tested against measurement."], "values": {"unscreened_plasma_energy_of_free_electrons_eV": 1.66, "least_unscreened_plasma_energy_over_polarisations_eV": 1.44, "polarisation_of_plasmon_and_onset": "along b", "lowest_plasmon_eV": 13.34, "interband_onset_eV": null, "reflectance_percent": {"450 nm": 51, "550 nm": 49, "633 nm": 53, "650 nm": 55}, "permittivity_at_633_nm": {"ε1": -2.7, "ε2": 15}, "interband_ε2": {"0.5 eV": 46, "0.75 eV": 46, "1 eV": 43, "1.25 eV": 34, "1.5 eV": 27, "2 eV": 15, "3 eV": 11, "5 eV": 4.0}, "plasmonic_quality_−ε1/ε2_at_633_nm": 0.17, "colour_CIELAB": {"L*": 76, "a*": 2, "b*": -1, "C*": 2}, "sunlight_absorbed_by_an_opaque_piece_percent": 44, "daylight_through_a_10_nm_film_percent": 29, "width_of_hyperbolic_range_eV": 0.0, "absorption_of_a_small_sphere_in_water_um2_per_um3": {"400 to 700 nm": 18, "700 to 1350 nm": 5.0}, "mean_interband_ε2_from_800_to_2500_nm": 39}, "structure": {"cell": {"a": 6.232, "b": 4.696, "c": 8.38}, "sites": [["Sc", "4c", 0.0178, 0.25, 0.2004], ["Sc", "4c", 0.1778, 0.25, 0.5746], ["Zn", "4c", 0.2297, 0.25, 0.9012]], "relaxed_in": "r²SCAN", "starting_structure": "a calculated one from the Open Quantum Materials Database"}, "ground_state": {"method": "r²SCAN", "program": "dft", "energy_above_hull_meV_per_atom": 0, "magnetic_order": "none"}, "notes_on_the_results": {"notes": ["The free electrons' plasma energy is 1.66 eV (1.4 along a, 1.9 along b and 1.6 along c). The plasmon is given for light polarised along b, where the crystal conducts best. That polarisation's ε₁ first rises through zero at 0.24 eV, but with an ε₂ of 68 that is too damped to count as a plasmon. The lowest zero that is sharp, or has little loss, is the plasmon at 13.34 eV.", "Up to 8 eV, the mean ε₂ of the transitions between bands has local peaks of 49 at 0.6 eV and 8.3 at 6.0 eV. For light polarised along b, the ε₂ of the transitions between bands is already over 1 at 0.3 eV, the lowest energy that is looked at, so no onset is given. A clear window, in which it stays under 1 just above the plasmon, is looked for only where the plasmon lies under 5 eV.", "At 633 nm, by axis, ε is −1.7 + 17i along a, 0.16 + 14i along b and −6.5 + 15i along c. Depending on the polarisation, it reflects 53% along a, 48% along b and 59% along c, a contrast of 12 points by the unrounded values.", "Between 0.5 and 5 eV, a small sphere of it in water absorbs with its most prominent peak at 4.49 eV, where its cross-section for each volume is 86 μm² per μm³ and ε is −1.9 + 4.1i for the polarisation that absorbs most. The sphere's plasmon needs ε₁ near −3.5 and a small ε₂.", "From 1.94 eV to 2.47 eV, ε₁ is negative for one polarisation and positive for another, and that is the widest of several such stretches. But to count as hyperbolic it has to be larger in size than ε₂ in both, and no such range is 0.05 eV wide. Within that stretch it comes nearest at 2.14 eV, where ε is 0.34 + 17i along a, 3.0 + 14i along b and −2.9 + 13i along c."]}, "run_times": {"this_property": ["r²SCAN single point with independent-particle optics (12 atoms, 240 k-points, 120-point k-mesh for the optics, 181 bands, k·p interpolation between the k-points): 2.2 min on 4 vCPUs (AMD EPYC)."]}}